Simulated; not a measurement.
{"title": "On bare bixbyite In₂O₃(111), TaF₅ hands one F to one In atom, while the rest of it bonds to an O atom", "sort": "barrier of a ligand's transfer to an oxide", "process": "A model of a step in thermal atomic layer etching. Materials and reagents are varied systematically, so this pair needn't be a known or workable etch.", "equation": "O* + TaF₅ → O–TaF₄* + F*", "notation": "A star marks what is bound to the surface. Each gas is the one written molecule, though some would condense or form dimers, as those of Al and Ga do strongly.", "surface": "bare bixbyite In₂O₃(111). The reacting atom is one of the top In atoms, chosen for its low coordination. It starts with 5 O as neighbours. Only paths that hand the ligand to that atom were searched.", "series": [{"series": "On oxides, TaF₅ hands one F to a metal atom, while the rest of it bonds to an O atom", "what_changes": "the surface", "here": "bare bixbyite In₂O₃(111)"}, {"series": "On the (111) face of a bixbyite oxide, TaF₅ hands one F to a metal atom, while the rest of it bonds to an O atom", "what_changes": "the compound", "here": "In₂O₃"}, {"series": "On bare bixbyite In₂O₃(111), a reagent hands one F to one In atom, while the rest of it bonds to an O atom", "what_changes": "the reagent", "here": "TaF₅"}, {"series": "On bare bixbyite In₂O₃(111), MF₅ hands one F to one In atom, while the rest of it bonds to an O atom", "what_changes": "the central atom M", "here": "Ta"}], "method": {"slab": "The slab was cut from the bulk crystal, with 3 trilayers, of which the lowest is held. Its back is bare and relaxed. For this record DFT relaxed all but the 40 held atoms of the slab's 120 (In₄₈O₇₂), in a periodic cell of 14.32 by 14.32 Å at 120° (1.78 nm²) that is 25 Å high.", "dft": "Plane-wave PAW DFT, with a cutoff of 570 eV (around which the plane waves fade out), the Γ point alone, Gaussian smearing of 0.02 eV and a dipole correction. Each gas is one molecule in a box, at the same cutoff. Structures were converged on r²SCAN+rVV10's own forces, to 0.03 eV/Å unless a doubt says otherwise, by our optimiser, in which a learned potential only chooses the next point. Each energy is then a single point with a search for lower electronic states, magnetic ones included. The values in HSE06-D3(BJ), rev-vdW-DF2, RPBE and ωB97M-V are such single points on r²SCAN+rVV10's structures, and not those methods' own minima or saddles. RPBE has no dispersion term, so can put a state that dispersion binds, as it does a large adsorbed molecule, far too high.", "search": "Paths were searched with the potential PET-MAD (PET-MAD-S 1.6, learned from r²SCAN without spin), with D3(BJ) added. From 40 choices of reacting atoms it relaxed 217 poses with the bonds half made, tried to climb from 32 of them to saddles, and drove the bonds from 20 other starts, and found 28 paths, repeats included. The choices were of these sorts: Ta goes to a bridging O of the same In atom; Ta goes to a bridging O that isn't bonded to that In atom. 2 of the lowest paths were then tried in DFT. The record gives one that runs downhill from the gas if there is one, and otherwise the lowest, preferring those without side reactions. Each saddle has a negative curvature in DFT, and was followed down on both sides. A lower path, or another reaction altogether, may exist. Any barrier between the gas and the path's start wasn't searched for in DFT.", "zero_point_terms": "They are harmonic, from the vibrations of 14 atoms at and around the reacting bonds, with all the others held.", "warnings": "The optimiser's points go through the program's interface for dynamics, which can warn of a trajectory's energy whenever the search jumps to an unrelated structure. A real change of electronic state at a given structure shows against its single point, and is then listed as a doubt."}, "known_errors": ["This sort of step hasn't been checked against measurements on surfaces.", "A search with twice the effort and another seed led DFT to a highest saddle or a product over 0.1 eV lower in 8 of 28 repeated cases (by up to 1.19 eV), and to another sort of outcome in 3. On bare oxides alone, it found a lower one in 4 of 7. A finer k-mesh changed 14 cases' energies by 0.003 eV on average (0.4% of their mean size), and by at most 0.01.", "Molecules and crystals passed our check of the changes between like cases, against measured or tabulated enthalpies, which include the vibrations that these energies lack. r²SCAN+rVV10's mean errors, with their shares of the enthalpies' mean size, were 0.17 eV (5%) for 19 sublimations of halides, 0.10 eV (9%) for 13 gaseous dimers and adducts, 0.31 eV (33%) for 9 gas reactions that each exchange two to four F for Cl (half of it from InF₃ alone) and 0.33 eV (35%) for 4 reactions that form gaseous acetylacetonates. In the first two groups its values mostly lie above the enthalpies. On r²SCAN+rVV10's structures the four shares were 4, 8, 50 and 52% in HSE06-D3(BJ); 11, 10, 39 and 46% in rev-vdW-DF2; 43, 42, 41 and 53% in RPBE; 4, 5, 35 and 24% in ωB97M-V.", "Energies are electronic ones, extrapolated to no smearing, with no zero-point, thermal or entropy terms and no spin–orbit coupling. They hold for this slab and coverage, and the slab's size wasn't varied for this case.", "Products in which the halogen has also taken the site of one of the surface's O weren't sought, so the series leave out the few that turned up. "], "doubts": ["Some of these results are doubtful; see the notes after them."], "reacting_bonds": {"site_and_mechanism": "Ta goes to a bridging O of the same In atom", "bonds_to_form": ["F122–In107", "Ta121–O116"], "bonds_to_break": ["Ta121–F122"], "bonds_free_to_break_or_stay": ["O116–In107"]}, "outcome": "One saddle was found on the path.", "values": [{"quantity": "barrier", "definition": "The energy of the saddle less that of the adsorbed complex. The path itself starts 0.25 eV above the latter, and no barrier between those two was calculated.", "eV": {"r²SCAN+rVV10": 1.15, "HSE06-D3(BJ)": 1.19, "rev-vdW-DF2": 0.93, "RPBE": 0.63, "ωB97M-V": 1.23}, "agreement": "The slab's 4 methods with dispersion span 0.30 eV, or 26% of r²SCAN+rVV10's value.", "zero_point_term_to_add_eV": {"r²SCAN+rVV10": -0.01}}, {"quantity": "saddle's energy from the gas", "definition": "The energy of the saddle less that of the reactants apart. It's negative where the saddle lies below the gas's level.", "eV": {"r²SCAN+rVV10": -1.73, "HSE06-D3(BJ)": -1.66, "rev-vdW-DF2": -1.29, "RPBE": -0.51, "ωB97M-V": -1.75}, "agreement": "The slab's 4 methods with dispersion agree on the sign, and span 0.46 eV, or 27% of r²SCAN+rVV10's value. RPBE, without dispersion, has the same sign as r²SCAN+rVV10.", "zero_point_term_to_add_eV": {"r²SCAN+rVV10": 0.01}}, {"quantity": "reverse barrier", "definition": "The energy of the saddle less that of the path's end.", "eV": {"r²SCAN+rVV10": 0.58, "HSE06-D3(BJ)": 0.51, "rev-vdW-DF2": 0.28, "RPBE": -0.16, "ωB97M-V": 0.59}, "agreement": "The slab's 4 methods with dispersion span 0.31 eV, or 53% of r²SCAN+rVV10's value. RPBE, without dispersion, has the opposite sign to r²SCAN+rVV10.", "zero_point_term_to_add_eV": {"r²SCAN+rVV10": -0.03}}, {"quantity": "largest rise", "definition": "Each method's own largest rise from one state to a later one, between the reactants and the products, among the states that it calculated. In r²SCAN+rVV10 it's from the adsorbed complex to the saddle.", "eV": {"r²SCAN+rVV10": 1.15, "HSE06-D3(BJ)": 1.19, "rev-vdW-DF2": 0.93, "RPBE": 0.78, "ωB97M-V": 1.23}, "agreement": "The slab's 4 methods with dispersion span 0.30 eV, or 26% of r²SCAN+rVV10's value.", "zero_point_term_to_add_eV": {"r²SCAN+rVV10": -0.01}}, {"quantity": "adsorption energy", "definition": "The energy of the adsorbed complex less that of the reactants apart. It's negative where the gas binds. That state is a chemically bound adduct, with Ta121–O120 formed. Only places near the reacting sites were searched.", "eV": {"r²SCAN+rVV10": -2.88, "HSE06-D3(BJ)": -2.85, "rev-vdW-DF2": -2.22, "RPBE": -1.14, "ωB97M-V": -2.98}, "agreement": "The slab's 4 methods with dispersion agree on the sign, and span 0.76 eV, or 26% of r²SCAN+rVV10's value. RPBE, without dispersion, has the same sign as r²SCAN+rVV10.", "zero_point_term_to_add_eV": {"r²SCAN+rVV10": 0.02}}, {"quantity": "reaction energy", "definition": "The energy of the path's end less that of the reactants apart. It's negative where the step releases energy. The product is the minimum in which this path ends, and may not be the lowest.", "eV": {"r²SCAN+rVV10": -2.31, "HSE06-D3(BJ)": -2.17, "rev-vdW-DF2": -1.57, "RPBE": -0.35, "ωB97M-V": -2.34}, "agreement": "The slab's 4 methods with dispersion agree on the sign, and span 0.77 eV, or 33% of r²SCAN+rVV10's value. RPBE, without dispersion, has the same sign as r²SCAN+rVV10.", "zero_point_term_to_add_eV": {"r²SCAN+rVV10": 0.04}}], "rate_constants": {"about": "log₁₀ of rates in s⁻¹ over one saddle at one site, by harmonic transition-state theory. Each takes its method's energies, and r²SCAN+rVV10's quantum vibrations of the atoms that the zero-point terms cover, with those under 50 cm⁻¹ raised to that. The spread is that of the methods with dispersion. It isn't the whole error, since tunnelling, other paths, anharmonic motion and the other atoms' entropy are left out. None is given where a barrier is too low for the theory, or from a molecule that the method binds by under 3kT. They haven't been checked against measurements, and aren't rates of growth or etching.", "tables": [{"of": "From the adsorbed complex over the saddle. The molecule can desorb instead, so this doesn't rank gases by how readily they react.", "rates": [{"celsius": 150, "log10_per_second": {"r²SCAN+rVV10": -0.3, "HSE06-D3(BJ)": -0.6, "rev-vdW-DF2": 2.4, "RPBE": 6.0, "ωB97M-V": -1.2}, "spread_in_decades": 3.6}, {"celsius": 250, "log10_per_second": {"r²SCAN+rVV10": 2.4, "HSE06-D3(BJ)": 2.1, "rev-vdW-DF2": 4.5, "RPBE": 7.4, "ωB97M-V": 1.7}, "spread_in_decades": 2.8}, {"celsius": 350, "log10_per_second": {"r²SCAN+rVV10": 4.2, "HSE06-D3(BJ)": 3.9, "rev-vdW-DF2": 6.0, "RPBE": 8.4, "ωB97M-V": 3.6}, "spread_in_decades": 2.4}]}, {"of": "Backwards from the path's end over the saddle.", "rates": [{"celsius": 150, "log10_per_second": {"r²SCAN+rVV10": 7.2, "HSE06-D3(BJ)": 8.0, "rev-vdW-DF2": 10.7, "RPBE": null, "ωB97M-V": 7.0}, "spread_in_decades": 3.7}, {"celsius": 250, "log10_per_second": {"r²SCAN+rVV10": 8.5, "HSE06-D3(BJ)": 9.2, "rev-vdW-DF2": 11.4, "RPBE": null, "ωB97M-V": 8.4}, "spread_in_decades": 3.0}, {"celsius": 350, "log10_per_second": {"r²SCAN+rVV10": 9.4, "HSE06-D3(BJ)": 10.0, "rev-vdW-DF2": 11.8, "RPBE": null, "ωB97M-V": 9.3}, "spread_in_decades": 2.5}]}]}, "notes": ["The ligand lands beside the reacting atom, on In102 and In105, and not In107.", "A separate search over sites and conformers found no product of this equation alone that lies more than 0.05 eV below this path's.", "The bond Ta121–O116 is already made at the path's start, so the reagent is chemically bound there, and any barrier to that bond's forming is unknown."], "states": {"about": "All of these are r²SCAN+rVV10's, unless a key names another method. An atom's number is its place in the cell, and a bonded neighbour is any atom within about 1.3 times the sum of the covalent radii, which at a saddle can be a mere contact. Energies count from the surface before the step, with any arriving gas far away. An imaginary wavenumber is from DFT's curvature along a direction that the optimiser's model gave, so its size is a lower limit. A slab's gap and edges are those of the whole thin slab at its k-points, surface states and underside included, so they aren't the material's own. Where a molecule has no bound empty level, its LUMO is a state of its box. The dipole is the whole cell's, and is positive where its positive end is on top.", "in_order": [{"state": "the surface before the step", "is": "a minimum", "lengths_Å": {"O116–In107": 2.1}, "bonded_neighbours_Å": {"In107": "O116 2.10, O78 2.13, O109 2.13, O110 2.15, O89 2.30", "O116": "In107 2.10, In105 2.15, In93 2.15"}, "bader_charges_e": {"In107": 1.91, "O116": -1.25}, "gap_eV": {"r²SCAN+rVV10": 1.42, "HSE06-D3(BJ)": 2.39}, "band_edges_from_the_vacuum_eV": {"r²SCAN+rVV10": {"highest_filled": -6.51, "lowest_empty": -5.09}, "HSE06-D3(BJ)": {"highest_filled": -7.19, "lowest_empty": -4.8}}, "dipole_e_Å": 0.0}, {"state": "the arriving gas", "is": "a molecule of TaF₅", "lengths_Å": {"Ta121–F122": 1.84}, "bonded_neighbours_Å": {"Ta121": "F125 1.84, F122 1.84, F123 1.84, F124 1.88, F126 1.88", "F122": "Ta121 1.84"}, "bader_charges_e": {"Ta121": 3.21, "F122": -0.63}, "homo_lumo_gap_eV": {"r²SCAN+rVV10": 7.47, "HSE06-D3(BJ)": 9.0}}, {"state": "the adsorbed complex", "is": "a minimum off the path, the lowest that was found with the gas whole, which may lie at another site", "energy_eV": -2.88, "lengths_Å": {"Ta121–F122": 2.0, "Ta121–O120": 1.97, "F122–In108": 2.23}, "bonded_neighbours_Å": {"In108": "O87 2.11, O82 2.13, O84 2.13, O117 2.14, O120 2.33, F122 2.23", "O120": "Ta121 1.97, In93 2.29, In108 2.33, In100 2.44", "Ta121": "F123 1.86, F124 1.86, F126 1.88, F122 2.00, F125 2.03, O120 1.97", "F122": "Ta121 2.00, In108 2.23"}, "bader_charges_e": {"In108": 1.98, "O120": -1.29, "Ta121": 3.22, "F122": -0.74, "sum over the atoms from the gas": -0.26}, "gap_eV": {"r²SCAN+rVV10": 1.46, "HSE06-D3(BJ)": 2.45}, "dipole_e_Å": -0.62, "other_bonds_since_the_reactants": "In96–F125, In108–F122 and O120–Ta121 formed"}, {"state": "the path's start", "is": "a minimum", "energy_eV": -2.63, "lengths_Å": {"F122–In107": 3.55, "Ta121–O116": 1.98, "Ta121–F122": 2.03, "O116–In107": 2.3}, "other_bonds_since_the_reactants": "In105–F122 and In107–F124 formed"}, {"state": "the saddle", "is": "a saddle", "energy_eV": -1.73, "lengths_Å": {"F122–In107": 3.42, "Ta121–O116": 1.88, "Ta121–F122": 3.09, "O116–In107": 2.38}, "angles_deg": {"Ta121–F122–In107": 63, "O116–In107–F122": 58, "F122–Ta121–O116": 68, "In107–O116–Ta121": 106}, "imaginary_wavenumber_per_cm": 93, "bonded_neighbours_Å": {"In107": "O110 2.09, O109 2.10, O78 2.13, O89 2.21, O116 2.38, F124 2.40", "O116": "Ta121 1.88, In107 2.38, In105 2.38, In93 2.49", "Ta121": "F125 1.84, F123 1.85, F126 1.86, F124 1.95, O116 1.88", "F122": "In105 2.20, In102 2.41"}, "bader_charges_e": {"In107": 1.95, "O116": -1.25, "Ta121": 3.14, "F122": -0.79, "sum over the atoms from the gas": -0.3}, "gap_eV": {"r²SCAN+rVV10": 1.42, "HSE06-D3(BJ)": 2.4}, "dipole_e_Å": -0.31, "other_bonds_since_the_reactants": "In102–F122, In105–F122 and In107–F124 formed"}, {"state": "the path's end", "is": "a minimum", "energy_eV": -2.31, "lengths_Å": {"F122–In107": 3.6, "Ta121–O116": 2.03, "Ta121–F122": 5.14, "O116–In107": 2.17}, "bonded_neighbours_Å": {"In107": "O110 2.08, O78 2.11, O89 2.17, O116 2.17, O109 2.22, F124 2.33", "O116": "Ta121 2.03, In107 2.17, In93 2.17", "Ta121": "F123 1.87, F126 1.87, F124 1.97, F125 2.01, O116 2.03, O109 2.20, O113 2.33", "F122": "In102 2.23, In105 2.23"}, "bader_charges_e": {"In107": 1.96, "O116": -1.27, "Ta121": 3.15, "F122": -0.78, "sum over the atoms from the gas": -0.35}, "gap_eV": {"r²SCAN+rVV10": 1.46, "HSE06-D3(BJ)": 2.44}, "dipole_e_Å": -0.78, "other_bonds_since_the_reactants": "In99–F125, In102–F122, In105–F122, In107–F124, O109–Ta121 and O113–Ta121 formed, and In105–O116 parted"}]}, "structures": {"about": "Positions in Å of the reacting groups and the atoms that hold them, with the vacuum along +z. The minima and saddles are r²SCAN+rVV10's. The slab is periodic in its plane, so two bonded atoms may be printed a cell apart.", "the path's start": "O78 5.51 3.11 11.02; O89 3.28 4.14 12.40; In93 3.31 -0.21 12.81; In99 7.06 0.08 12.83; In102 3.68 6.25 12.87; In105 1.72 2.83 13.07; In107 5.25 3.31 13.14; O109 6.98 2.14 13.44; O110 5.54 5.39 13.38; O113 5.26 -0.80 13.40; O116 3.72 1.74 13.85; Ta121 3.58 2.06 15.80; F122 2.32 3.50 15.13; F123 3.48 2.93 17.45; F124 5.01 3.38 15.37; F125 4.85 0.78 16.27; F126 2.12 0.94 16.02", "the saddle": "O78 5.60 3.07 10.97; O89 3.36 4.00 12.20; In93 3.28 -0.22 12.80; In99 7.07 0.07 12.82; In102 3.52 6.10 12.99; In105 1.73 2.95 13.11; In107 5.29 3.33 13.07; O109 6.97 2.12 13.45; O110 5.49 5.37 13.41; O113 5.23 -0.75 13.41; O116 3.66 1.90 14.04; Ta121 3.77 2.17 15.90; F122 2.42 4.54 14.47; F123 3.19 3.51 17.04; F124 5.25 3.35 15.46; F125 4.89 0.93 16.68; F126 2.20 1.21 16.20", "the path's end": "O78 5.61 3.08 10.98; O89 3.31 3.98 12.20; In93 3.30 -0.16 12.81; In99 7.28 -0.11 12.77; In102 3.49 6.09 13.00; In105 1.72 2.98 13.16; In107 5.21 3.32 13.03; O109 6.87 1.93 13.55; O110 5.47 5.35 13.42; O113 5.33 -0.67 13.44; O116 4.09 1.62 13.78; Ta121 5.55 1.01 15.04; F122 2.20 4.84 14.31; F123 6.08 1.20 16.82; F124 5.38 2.95 15.33; F125 7.22 -0.10 15.02; F126 4.22 -0.11 15.75"}, "notes_on_the_results": {"doubts": ["In the adsorbed complex, from which the barrier counts, the gas is bonded to In96, In108 and O120 and not to the reacting site. In r²SCAN+rVV10 0.25 eV of that value is its move from there to the path's start."]}, "run_times": ["search for a molecule's low forms with the learned potential OrbMol-v2 (6 atoms): 13 s on 8 vCPUs (AMD EPYC).", "search for the step's paths with the learned potential PET-MAD and D3(BJ) (126 atoms): 3,327 s on 16 vCPUs (Intel Xeon).", "r²SCAN+rVV10 relaxation, with the learned potential PET-MAD choosing the steps, 8 runs (120 to 126 atoms): 44 to 313 s each on 16 vCPUs (AMD EPYC, Intel Xeon).", "r²SCAN+rVV10 single point, with a search for lower electronic states, 11 runs (120 to 126 atoms): 64 to 264 s each on 16 vCPUs (AMD EPYC, Intel Xeon, Intel Xeon 6975P-C).", "r²SCAN+rVV10 relaxation of a molecule in the DFT code, with the learned potential PET-MAD choosing the steps (6 atoms): 30 s on 8 vCPUs (Intel Xeon).", "r²SCAN+rVV10 single point of a molecule in the DFT code, with a search for lower electronic states (6 atoms): 41 s on 8 vCPUs (Intel Xeon).", "r²SCAN+rVV10 search for saddles and their ends in the DFT code, with the learned potential PET-MAD choosing the steps (126 atoms): 1,466 s on 16 vCPUs (AMD EPYC).", "search for the lowest product with the learned potential PET-MAD and D3(BJ) (126 atoms): 795 s on 16 vCPUs (AMD EPYC).", "rev-vdW-DF2 single point of a molecule in the DFT code, with a search for lower electronic states (6 atoms): 22 s on 8 vCPUs (AMD EPYC).", "RPBE single point of a molecule in the DFT code, with a search for lower electronic states (6 atoms): 16 s on 8 vCPUs (AMD EPYC).", "HSE06-D3(BJ) single point of a molecule in the DFT code, with a search for lower electronic states (6 atoms): 29 s on 8 vCPUs (AMD EPYC).", "ωB97M-V single point of a molecule in the DFT code, with a search for lower electronic states (6 atoms): 51 s on 8 vCPUs (AMD EPYC).", "rev-vdW-DF2 single point, with a search for lower electronic states (120 atoms): 61 s on 16 vCPUs (AMD EPYC).", "RPBE single point, with a search for lower electronic states (120 atoms): 54 s on 16 vCPUs (AMD EPYC).", "HSE06-D3(BJ) single point, with a search for lower electronic states (120 atoms): 14 s on one H200.", "ωB97M-V single point, with a search for lower electronic states (120 atoms): 35 s on one H100.", "rev-vdW-DF2 single points on 3 structures in the DFT code, with a search for lower electronic states (126 atoms): 316 s on 16 vCPUs (AMD EPYC 9755).", "RPBE single points on 3 structures in the DFT code, with a search for lower electronic states (126 atoms): 236 s on 16 vCPUs (Intel Xeon 6975P-C).", "HSE06-D3(BJ) single points on 3 structures in the DFT code, with a search for lower electronic states (126 atoms): 51 s on one H100.", "ωB97M-V single points on 3 structures in the DFT code, with a search for lower electronic states (126 atoms): 113 s on one H100.", "r²SCAN+rVV10 force constants by finite differences in the DFT code, 4 runs (120 to 126 atoms): 538 to 1,953 s each on 16 vCPUs (AMD EPYC, AMD EPYC 9755, Intel Xeon 6975P-C).", "r²SCAN+rVV10 force constants by finite differences in the DFT code (6 atoms): 146 s on 8 vCPUs (AMD EPYC)."]}